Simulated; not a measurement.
{"formula": "AlCr3O6", "space_group": "P-3m1", "property": "band gap", "method": {"name": "HSE06, without phonons or spin–orbit coupling", "program": "dft", "known_error": "In our tests on 44 magnetic insulators of 3d metals, HSE06 missed the measured gap, mostly an edge of absorption, by 0.7 eV on average, and was usually too wide."}, "notes": ["Whether the gap is direct is left open, since the calculated cell is nearly 3 copies of a smaller one, whose bands it folds together.", "Excitations within a partly filled d shell can absorb light far below this gap.", "The remaining notes are on the crystal's structure and ground state.", "r²SCAN+U can choose the wrong magnetic order, or give one to a crystal that really has none."], "caution": "The crystal's structure or ground state is in some doubt; see the notes after the results.", "structure": {"cell": {"a": 5.805, "c": 14.157}, "sites": [["Al", "2c", 0, 0, 0.3726], ["Al", "2d", "1/3", "2/3", 0.046], ["Cr", "1a", 0, 0, 0], ["Cr", "2d", "1/3", "2/3", 0.6702], ["Cr", "3f", 0.5, 0, 0.5], ["Cr", "6i", 0.1701, 0.8299, 0.8324], ["O", "2c", 0, 0, 0.2441], ["O", "2d", "1/3", "2/3", 0.4355], ["O", "2d", "1/3", "2/3", 0.9184], ["O", "6i", 0.162, 0.838, 0.0817], ["O", "6i", 0.1686, 0.8314, 0.5839], ["O", "6i", 0.4816, 0.5184, 0.7581]], "relaxed_in": "r²SCAN+U (U = 1 eV on Cr)", "starting_structure": "a calculated one from the Materials Project"}, "values": {"band_gap_eV": 2.74, "gap_type": null, "least_direct_gap_eV": null, "sizes_of_the_largest_moments_within_atomic_spheres_μB": {"Cr": 2.45}}, "ground_state": {"method": "r²SCAN+U", "program": "dft", "energy_above_hull_meV_per_atom": 80, "band_gap_eV": 1.32, "magnetic_order": "ferrimagnetic", "kind_of_order_is_decided_in_this_method": false}, "notes_on_the_results": {"notes": ["The remaining notes are on the crystal's structure and ground state.", "The magnetic order is undecided, since the lowest states are too close to rank with confidence. Its opposed Cr moments are equal, as in an antiferromagnet, and it counts as ferrimagnetic only because no symmetry relates their sites.", "In rougher runs, whose k-points may differ, another magnetic order lies only 1.2 meV per Cr above the one that is given, and has a gap in r²SCAN+U that is about 0.4 eV wider.", "In its magnetic order, a distortion shifts atoms by up to 0.02 Å, which is averaged out in the structure that is given."]}, "run_times": {"this_property": ["HSE06 single point with band energies (40 atoms, 24 k-points, bands at 4 k-points, spin-polarised): 2.6 min on 32 vCPUs (AMD EPYC)."]}}